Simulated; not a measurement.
{"formula": "GaAl2As3", "space_group": "Cc", "property": "point defect", "of": {"defect": "Si on Ga's site"}, "method": {"name": "HSE06 supercell at one k-point, with the atoms held where r²SCAN left them after a search in PBEsol, and corrected for its size", "program": "VASP 6.6.1, with our DFT code for the band gap and the permittivities, and pydefect 0.10.1 for the correction", "known_error": "Twenty donors' levels were 0.13 eV from measured ones on average, but the eight deeper than 0.1 eV were 0.3 off and the worst 1.2."}, "notes": ["Charges from +1 to −1 were calculated, in a supercell of 48 atoms whose images lie 10.6 Å apart. There, at one mean-value k-point, away from Γ, VASP relaxed eleven defect structures with PBEsol, and then, with r²SCAN, the best at each charge that the defect held. A relaxation stops, often at its first step in the second functional, once it is predicted to gain under 4 meV more in the first or 8 meV in the second, and that gain is counted. One that runs out of steps may have up to 50 meV left. The size correction (after Kumagai and Oba) uses a static permittivity of 11.2.", "Only the nearest neighbours are listed, so longer bonds may be left out.", "The remaining notes are on the crystal's structure and ground state.", "The gap in r²SCAN is typically 20 to 30% too narrow, by our tests."], "caution": "Some of these results are doubtful; see the notes after them.", "values": {"host_band_gap_eV": 2.08, "stable_charges": [1, 0, -1], "transition_levels": [{"charges": "+1/0", "above_valence_band_eV": 2.04, "below_conduction_band_eV": 0.04, "kind": "shallow donor"}, {"charges": "0/-1", "above_valence_band_eV": 2.05, "below_conduction_band_eV": 0.03}]}, "structure": {"cell": {"a": 6.948, "b": 12.043, "c": 6.948, "beta": 109.41}, "sites": [["Ga", "4a", 0, 0.0831, 0], ["Al", "4a", 0.0001, 0.2499, 0.4999], ["Al", "4a", 0.4993, 0.0834, 0.4999], ["As", "4a", 0.3745, 0.4166, 0.1248], ["As", "4a", 0.3749, 0.2501, 0.6251], ["As", "4a", 0.3752, 0.0834, 0.125]], "relaxed_in": "r²SCAN", "starting_structure": "a calculated one from the Alexandria database"}, "ground_state": {"method": "r²SCAN", "program": "our DFT code", "energy_above_hull_meV_per_atom": 3, "magnetic_order": "none"}, "notes_on_the_results": {"notes": ["VASP then ran HSE06 on three of the defect's structures and on the perfect cell, with the atoms held. Those are the states that were stable in r²SCAN or might become so, and the hybrid hasn't tested any other charge. The valence-band top is the perfect cell's highest level, moved by r²SCAN's step from its k-point to the true top, and the gap of 2.1 eV is HSE06's by our DFT code.", "As the Fermi level rises through the gap, the defect's charge goes from +1 to 0, then −1. (+1/0) is shallow: no deeper state of its electron was found, and a hydrogen-like model with a calculated band mass of 0.35 free-electron masses binds it by roughly 0.038 eV. (0/−1) lies 2.05 eV above the valence-band top and 0.03 eV below the conduction-band bottom.", "Counting from the valence-band top, the study from r²SCAN's energies, in the same gap, has (+1/−1) at 2.00 eV.", "At a charge of +1, it has 4 As at 2.40 Å, where Ga had 4 As at 2.46 Å. At a charge of −1, it has 3 As at 2.42 Å and 1 Al at 2.93 Å, where Ga had 4 As at 2.46 Å (of which 1 As is now 3.64 Å away), and lies 1.4 Å off the site.", "A shallow level's depth isn't the hybrid's own, since the model takes its mass and permittivity from the study in r²SCAN. The level (0/−1) lies so near the conduction-band bottom that the charge −1 may not be stable."]}, "run_times": {"this_property": ["Our DFT code, r²SCAN single point (12 atoms, 36 k-points): 12 s on 4 vCPUs (AMD EPYC).", "Our DFT code, HSE06 single point with band energies (12 atoms, 36 k-points, bands at 1 k-point): 69 s on 16 vCPUs (AMD EPYC).", "Our DFT code, r²SCAN single point with band energies (12 atoms, 80 k-points, bands at 4 k-points): 15 s on 4 vCPUs (AMD EPYC).", "Our DFT code, r²SCAN DFPT Γ-point phonons, permittivity and Born charges with their ground state (12 atoms, 4×4×4 k-mesh, 6×6×6 k-mesh for the density and further k-points of its own for the field's response): 83 s on 16 vCPUs (AMD EPYC).", "pydefect, finite-size charge corrections, 12 runs: 2 to 3 s each on 4 vCPUs, summing to 28 s.", "Its runs, timed or not, include those on the perfect crystal, and the semilocal search for the defect's structures."]}}